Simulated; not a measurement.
{"formula": "BaHgS2", "space_group": "Pmc2_1", "property": "relaxed structure and ground state", "method": {"name": "revPBE+D3", "program": "dft", "in_general": "The crystal is relaxed with density functional theory in a plane-wave PAW code, using revPBE+D3, with spin. That is revPBE, a GGA functional, with the D3(BJ) correction for dispersion forces. DFT starts from a learned potential's guess (PET-MAD or PET-OMat) where that lies near the starting structure, and from the starting structure too where the guess goes far. A few collinear magnetic orders are tried wherever a moment survives, and the relaxation keeps the starting symmetry unless such an order lowers it. All this is at 0 K, for perfectly ordered crystals, without zero-point energy, spin–orbit coupling or a Hubbard U."}, "structure": {"cell": {"a": 4.188, "b": 14.342, "c": 7.309}, "sites": [["Ba", "2a", 0, 0.1018, 0], ["Ba", "2a", 0, 0.3912, 0.3239], ["Hg", "2b", 0.5, 0.1432, 0.503], ["Hg", "2b", 0.5, 0.3518, 0.8409], ["S", "2a", 0, 0.2257, 0.6199], ["S", "2b", 0.5, 0.0158, 0.2742], ["S", "2b", 0.5, 0.2611, 0.1116], ["S", "2b", 0.5, 0.4701, 0.6148]], "relaxed_in": "revPBE+D3", "starting_structure": "a measured one from the Crystallography Open Database", "before_relaxation": {"space_group": "Pmc2_1", "cell": {"a": 4.217, "b": 14.409, "c": 7.335}, "sites": [["Ba", "2a", 0, 0.102, 0], ["Ba", "2a", 0, 0.391, 0.3233], ["Hg", "2b", 0.5, 0.1409, 0.5019], ["Hg", "2b", 0.5, 0.351, 0.8359], ["S", "2a", 0, 0.222, 0.6129], ["S", "2b", 0.5, 0.0164, 0.2757], ["S", "2b", 0.5, 0.2628, 0.1047], ["S", "2b", 0.5, 0.4682, 0.6138]]}}, "values": {"volume_Å3_per_atom": 27.44, "density_g_per_cm3": 6.08, "formation_energy_eV_per_atom": -1.261, "band_gap_eV": 1.24, "least_direct_gap_eV": 1.28, "magnetic_order": "none"}, "measured": ["Measured at an unlisted temperature: a = 4.217 Å, b = 14.409 Å and c = 7.335 Å (Wu et al., Inorganic Chemistry, 2015; COD 4342638). The relaxed volume is 1.5% smaller. In the measured cell, the relaxed fractional coordinates put every atom within 0.07 Å of its measured place."], "notes_on_the_results": {"notes": ["Relaxed BaHgS₂: space group Pmc2_1, 16 atoms in the primitive cell, 27.44 Å³ per atom, 6.08 g/cm³", "Neighbours: Ba1 has 7 S (4 at 3.15, 2 at 3.21 and 1 at 3.30 Å). Ba2 has 7 S (2 at 3.19, 3 at 3.21 and 2 at 3.27 Å). Hg1 has 4 S (1 at 2.48, 2 at 2.55 and 1 at 3.02 Å) [HgS₄, with angles of 83, 97, 110 and 125°; 1 more S at 3.32 Å]. Hg2 has 5 S (2 at 2.37, 2 at 3.20 and 1 at 3.25 Å, the nearest two 168° apart). S1 has 4 Hg (2 at 2.55 and 2 at 3.20 Å, the nearest two 110° apart) and 2 Ba at 3.21 and 3.30 Å. S2 and S4 have 2 Hg (1 at 2.37 to 2.48 and 1 at 3.02 to 3.25 Å) and 4 Ba at 3.15 to 3.27 Å. S3 has 1 Hg at 2.37 Å and 4 Ba at 3.21 Å. The shortest Hg–Hg distance is 3.88 Å.", "Formation energy: −1.261 eV per atom, from bcc Ba (space group Im-3m), bcc Hg (space group Im-3m; revPBE+D3 puts this form 12 meV per atom lower than α-Hg) and orthorhombic S₈ (space group Fddd).", "Magnetism: no moments survive from a start with parallel spins.", "Band gap (revPBE+D3): 1.24 eV, indirect, from a point near k = (0.05, 0, 0) to the zone-boundary point k = (0, 0.5, 0). At their nearest, the two edges' k-points lie 0.23 Å⁻¹ apart. The least direct gap is 1.28 eV, at the zone-boundary point k = (0, 0.5, 0). Here k is in the reciprocal axes of the conventional cell."]}, "run_times": {"this_calculation": ["revPBE+D3 single point, 2 runs (16 atoms): 18 s (24 k-points, spin-polarised) and 20 s (84 k-points) on 4 vCPUs (AMD EPYC).", "revPBE+D3 relaxation (16 atoms, 24 k-points, 7 steps): 19 s on 4 vCPUs (AMD EPYC).", "revPBE+D3 single point with band energies, 3 runs (16 atoms, 24 k-points): from 11 s (bands at 8 k-points) to 24 s (bands at 44 k-points) on 4 vCPUs (AMD EPYC), summing to 46 s.", "s-dftd3, D3 dispersion energies at several volumes (16 atoms): 1 s on 4 vCPUs (AMD EPYC).", "Together these used 6.9 vCPU-minutes."]}}